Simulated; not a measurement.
{"formula": "Pd2Se", "space_group": "C2/c", "property": "surface energy and work function", "of": {"face": "(0 1 0)", "termination": "Se, with 2 Pd at 0.53 Å beneath it as cut"}, "method": {"name": "r²SCAN on a slab", "program": "dft", "known_error": "In our r²SCAN tests, work functions were 0.2 eV too low on average and up to 0.7 (37 faces of 16 crystals), and five elements' mean surface energies within 21% of measurement; compounds' are untested."}, "notes": ["The surface stress is rough: in our test on one face of a metal, it went from 0.8 to 1.9 N/m with the mesh and the thickness.", "The cut breaks 19.3 Pd–Se (2.56 Å) and 9.7 Pd–Pd (2.93 Å) bonds per nm², for the two new faces together.", "The slab is bare and stoichiometric. A learned potential (PET-OMat) chose its cut and starting positions, from which r²SCAN relaxed it. A reconstruction may have been missed, and no other thickness was tried."], "values": {"surface_energy_J_per_m2": 0.77, "work_function_eV": 5.46, "tensile_surface_stress_averaged_over_directions_N_per_m": 3.1, "outer_atoms_move_out_from_slab_middle_A": {"Se": 0.33}}, "structure": {"cell": {"a": 5.865, "b": 9.581, "c": 3.728, "beta": 108.93}, "sites": [["Pd", "8f", 0.1852, 0.11, 0.0913], ["Se", "4e", 0, 0.3345, 0.25]], "relaxed_in": "r²SCAN", "starting_structure": "a calculated one from the Alexandria database", "slab": {"atoms": 18, "thickness_A": 14.4, "surface_cell": {"a": 3.73, "b": 5.84, "gamma": 108.2}}}, "ground_state": {"method": "r²SCAN", "program": "dft", "energy_above_hull_meV_per_atom": 103, "magnetic_order": "none"}, "run_times": {"this_property": ["The learned potential PET-OMat, first guess at the structure, which DFT may not use (6 atoms): 11 s on 4 vCPUs (AMD EPYC).", "The learned potential PET-OMat, screening and relaxations of candidate slabs, 3 runs (at most 112 atoms): from 49 s (1 face) to 3.8 min (14 faces) on 16 vCPUs, summing to 5.6 min.", "r²SCAN relaxation in a fixed cell, 3 runs (cell with vacuum): from 24 s (18 atoms, 70 k-points, 7 steps) to 3.0 min (42 atoms, 30 k-points, 7 steps) on 16 vCPUs, summing to 4.5 min.", "r²SCAN single point, 6 runs: from 16 s (18 atoms, 150 k-points, cell with vacuum) to 84 s (42 atoms, 60 k-points, cell with vacuum) on 16 vCPUs (AMD EPYC), summing to 3.8 min.", "Together these used 3.7 vCPU-hours.", "These runs were for 3 cuts of its faces together."]}}